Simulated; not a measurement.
{"formula": "Mg2AgSn", "space_group": "P4/mmm", "property": "Bader charges", "method": {"name": "r²SCAN, with Bader's analysis of the density", "program": "our DFT code", "known_error": "In our tests on over 100 crystals, our DFT code's and VASP's mean charges of an element differed by 0.01 e in the median, and by about 0.3 e at most, in perchlorates, where our DFT code's match a calculation with all the electrons."}, "notes": ["A Bader charge is not an oxidation state: in a salt it's usually smaller, and in an alloy it also counts how the atoms share the space.", "Our own script averages the atoms' charges, and gives any maximum of the density on a bond between two like atoms of a non-metal or metalloid to those atoms.", "Electrons between the atoms, as in an electride, count as an atom's unless the density has a maximum there.", "The values leave out spin–orbit coupling."], "caution": "The crystal's structure or ground state is in some doubt; see the notes after the results.", "structure": {"cell": {"a": 3.314, "c": 7.595}, "sites": [["Mg", "2g", 0, 0, 0.2158], ["Ag", "1c", 0.5, 0.5, 0], ["Sn", "1d", 0.5, 0.5, 0.5]], "relaxed_in": "r²SCAN", "starting_structure": "a calculated one from the Alexandria database"}, "values": {"mean_charges_e": {"Mg": 1.53, "Ag": -1.82, "Sn": -1.23}, "mean_basin_volumes_Å3": {"Mg": 7.0, "Ag": 32.7, "Sn": 36.8}}, "ground_state": {"method": "r²SCAN", "program": "our DFT code", "energy_above_hull_meV_per_atom": 91, "magnetic_order": "none"}, "notes_on_the_results": {"notes": ["The remaining notes are on the crystal's structure and ground state.", "Learned potentials relaxed some other structures of this formula and put them higher, and DFT didn't calculate them, so one may still be lower."]}, "run_times": {"this_property": ["Our DFT code, r²SCAN single point with Bader charges (4 atoms, 2,352 k-points): 18 s on 4 vCPUs (AMD EPYC)."]}}